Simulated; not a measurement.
{"title": "First ligand exchange, on α-cristobalite SiO₂(101) with 4.9 single silanols per nm²: In(acac)₃ binds at O–H and loses acac as Hacac", "sort": "first ligand exchange", "process": "Steps of this sort occur in a precursor's half-cycle of atomic layer deposition. These molecules and this surface are one of many combinations that were calculated for comparison, and need not be a working process.", "equation": "O–H* + In(acac)₃ → O–In(acac)₂* + Hacac", "notation": "A star marks what is bound to the surface. acac is acetylacetonato.", "surface": "α-cristobalite SiO₂(101) with 4.9 single silanols per nm²", "molecules": ["In(acac)₃, tris(acetylacetonato)indium", "Hacac, acetylacetone (enol)"], "series": [{"series": "on several surfaces: In(acac)₃ binds at X–H and loses acac as Hacac", "what_changes": "the surface", "here": "α-cristobalite SiO₂(101) with 4.9 single silanols per nm²"}, {"series": "on α-cristobalite SiO₂(101) with 4.9 single silanols per nm²: M(acac)₃ binds at O–H and loses acac as Hacac", "what_changes": "the central atom M", "here": "In"}, {"series": "on α-cristobalite SiO₂(101) with 4.9 single silanols per nm²: InL₃ binds at O–H and loses L as HL", "what_changes": "the ligand L", "here": "acac"}], "method": {"slab": "The slab was cut from the bulk crystal, with two sheets of tetrahedra. Its lowest layers are held at the bulk's places, and their cut bonds are capped with H. Its top was annealed with the learned potential PET-MAD-S 1.6, and r²SCAN+rVV10 then chose among several forms. The cell has r²SCAN+rVV10's own lattice constants. For this record DFT relaxed all but the 40 held atoms of the slab's 112 (Si₃₂H₁₆O₆₄), in a periodic cell of 12.86 by 12.86 Å at 99° (1.63 nm²) that is 27.5 Å high. Any DFT that went into making the slab beforehand, as for its lattice constants, was done in our DFT code, another plane-wave PAW code.", "dft": "Plane-wave PAW DFT in VASP 6.6.1, with a cutoff of 500 eV, the Γ point alone, Gaussian smearing of 0.01 eV and a dipole correction. Each gas is one molecule in a box, at the same cutoff. The PAW datasets are VASP's C_GW_new, H_GW, In_d, O_GW_new and Si, whose projectors are applied in real space on slabs. Structures were converged on r²SCAN+rVV10's own forces, to 0.03 eV/Å unless a doubt says otherwise, by our optimiser, in which a learned potential only chooses the next point. Each energy is then a single point from a fresh start, with its total moment held at a whole number. Where a closed shell on a slab had orbitals that polarise easily, or a narrow gap, a start with opposed moments was tried too, and a triplet if that won, if the gap was narrow or, in r²SCAN+rVV10, if one atom had filled and empty levels close together. A molecule with a small gap was tried at other total moments. Other methods began from r²SCAN+rVV10's moments, and on a slab kept an open shell's total. The lowest state is given, and that search can miss a lower one. The values in HSE06-D3(BJ), rev-vdW-DF2 and RPBE are such single points on r²SCAN+rVV10's structures, and not those methods' own minima or saddles. RPBE has no dispersion term, so can put a state that dispersion binds, as it does a large adsorbed molecule, far too high. Short launches in RPBE start each run, seed its spins, and print the charges of r²SCAN+rVV10's orbitals, which they then hold still. Their energies and forces, of which VASP can warn, aren't used.", "search": "Paths were searched with the potential PET-MAD (PET-MAD-S 1.6, learned from r²SCAN without spin), with D3(BJ) added. From 16 choices of reacting atoms it relaxed 250 poses with the bonds half made, tried to climb from 33 of them to saddles, and drove the bonds from 20 other starts, and found 31 paths, repeats included. The choices were of these sorts: at an OH bonded to one Si, with that group's own hydrogen; at an OH bonded to one Si, with the proton of a neighbour, an OH bonded to one Si; at an OH bonded to one Si, with that group's own hydrogen, from a start that also touches an OH bonded to one Si. A second learned potential made 178 further searches for saddles and relaxed 200 poses of the adsorbed gas. 4 of the lowest paths were then tried in DFT. The record gives one that runs downhill from the gas if there is one, and otherwise the lowest, preferring those without side reactions. Each saddle has a negative curvature in DFT, and was followed down on both sides. A lower path, or another reaction altogether, may exist. Any barrier between the gas and the path's start wasn't searched for in DFT.", "clusters": "A value “on a cluster” is the slab's in HSE06-D3(BJ), plus the named method's less HSE06-D3(BJ)'s on C15H25InO7Si, which is cut from each structure around the reacting atoms, with H on its 3 cut bonds. A gas is its own cluster. Those runs are PySCF's, all-electron and scalar-relativistic (X2C), with density fitting and no counterpoise correction. The functionals are in x2c-TZVPPall with added diffuse functions, and the VV10 and rVV10 terms are evaluated on densities that were converged without them. Whatever the cluster leaves out, such as most of a molecule's binding by dispersion, stays the hybrid's. As a test of the cut, the change from r²SCAN+rVV10 to HSE06-D3(BJ) in the barrier differs by 0.01 eV between cluster and slab, or 3% of that value. In six other cases, ωB97M-V's values on a cluster lay a mean 0.07 eV (6%) from its values on the whole slab in our DFT code, mostly binding more, and 0.19 eV (25%) for one adsorption.", "zero_point_terms": "They are harmonic, from the vibrations of 12 atoms at and around the reacting bonds, with all the others held. Each is for r²SCAN+rVV10's own states, and needn't suit a method whose value is between others. None is given for a value whose free molecule isn't wholly among those atoms. DFT's are from central differences of 0.03 Å, which soften the turning of an X–H, so that a free H₂'s or HF's reads up to about 200i cm⁻¹. "}, "known_errors": ["This sort of step missed our check against measurements. Against 4 measured apparent activation energies, of silanes with silica's OH and of water with Al–CH₃, with zero-point terms added, r²SCAN+rVV10 was off by 0.27 eV on average (31% of their mean size), and too low in 2. On the same structures the error was 0.26 eV (30%) in HSE06-D3(BJ), 0.28 eV (33%) in rev-vdW-DF2, 0.48 eV (56%) in RPBE. Of 5 differences over 0.3 eV between those cases, r²SCAN+rVV10 had the right sign in 3, and was off by 0.45 eV (55%) on average. One reference was measured in supercritical CO₂, and one is our slope through two measured rates. No barrier of a metal precursor, or on a nitride, was checked. As a rough test of energies, one molecule's ligand exchanges in r²SCAN+rVV10 released this share of a whole cycle's measured heat, which includes the film's condensation: 72% for Al₂O₃. These checks, and any counts of repeated searches, are from calculations in our DFT code, another code. On our DFT code's structures for 81 cases, VASP's barriers and energies differed from that code's by a mean 0.016 eV in r²SCAN+rVV10 (1.4% of their mean size), by 0.009 eV or less in HSE06-D3(BJ) and RPBE (under 1%), and by 0.031 eV in rev-vdW-DF2 (3%). In the 38 quickest of 64 cases that were repeated whole, r²SCAN+rVV10's values differed by a median 0.013 eV (1%). But three of those searches ended with another path or site, and had values up to fourfold, or 1.5 eV, apart.", "In 97 random steps of this kind, searched with one potential, a second search with twice the tries found a path more than 0.1 eV lower, or one with no barrier, in 16, where barriers averaged 0.9 eV. Three slower ones hadn't ended, and neither search can find a mechanism that wasn't among its routes.", "In our DFT code, a finer k-mesh moved barriers and reaction energies by under 0.01 eV on average (under 1%), and by 0.17 eV at most.", "Energies are electronic ones, extrapolated to no smearing, with no zero-point, thermal or entropy terms and no spin–orbit coupling. They hold for this slab and coverage, and the slab's size wasn't varied for this case."], "doubts": ["Some of these results are doubtful; see the notes after them."], "reacting_bonds": {"site_and_mechanism": "at an OH bonded to one Si, with that group's own hydrogen", "bonds_to_form": ["H102–O116", "In113–O98"], "bonds_to_break": ["O98–H102"], "bonds_free_to_break_or_stay": ["In113–O116", "In113–O120"]}, "outcome": "One saddle was found on the path. The path's largest rise is from the adsorbed complex to the products apart.", "values": [{"quantity": "barrier", "definition": "The energy of the saddle less that of the adsorbed complex. The path itself starts 0.31 eV above the latter, and no barrier between those two was calculated.", "eV": {"r²SCAN+rVV10": 0.32, "HSE06-D3(BJ)": 0.37, "rev-vdW-DF2": 0.37, "RPBE": 1.34, "ωB97M-V on a cluster": 0.38}, "agreement": "The slab's 3 methods with dispersion span 0.05 eV, or 16% of r²SCAN+rVV10's value.", "zero_point_term_to_add_eV": {"r²SCAN+rVV10": -0.11}}, {"quantity": "saddle's energy from the gas", "definition": "The energy of the saddle less that of the reactants apart. It's negative where the saddle lies below the gas's level.", "eV": {"r²SCAN+rVV10": -1.23, "HSE06-D3(BJ)": -1.21, "rev-vdW-DF2": -1.03, "RPBE": 1.35, "ωB97M-V on a cluster": -1.19}, "agreement": "The slab's 3 methods with dispersion agree on the sign, and span 0.20 eV, or 16% of r²SCAN+rVV10's value. RPBE, without dispersion, has the opposite sign to r²SCAN+rVV10."}, {"quantity": "reverse barrier", "definition": "The energy of the saddle less that of the path's end.", "eV": {"r²SCAN+rVV10": 0.28, "HSE06-D3(BJ)": 0.29, "rev-vdW-DF2": 0.27, "RPBE": 0.45, "ωB97M-V on a cluster": 0.33}, "agreement": "The slab's 3 methods with dispersion span 0.02 eV, or 7% of r²SCAN+rVV10's value.", "zero_point_term_to_add_eV": {"r²SCAN+rVV10": -0.13}}, {"quantity": "largest rise", "definition": "Each method's own largest rise from one state to a later one, between the reactants and the products, among the states that it calculated. In r²SCAN+rVV10 it's from the adsorbed complex to the products apart.", "eV": {"r²SCAN+rVV10": 1.06, "HSE06-D3(BJ)": 0.9, "rev-vdW-DF2": 0.85, "RPBE": 1.35, "ωB97M-V on a cluster": 0.99}, "agreement": "The slab's 3 methods with dispersion span 0.21 eV, or 20% of r²SCAN+rVV10's value."}, {"quantity": "adsorption energy", "definition": "The energy of the adsorbed complex less that of the reactants apart. It's negative where the gas binds, before it reacts. Only places near the reacting sites were searched.", "eV": {"r²SCAN+rVV10": -1.55, "HSE06-D3(BJ)": -1.58, "rev-vdW-DF2": -1.4, "RPBE": 0.01, "ωB97M-V on a cluster": -1.57}, "agreement": "The slab's 3 methods with dispersion agree on the sign, and span 0.18 eV, or 12% of r²SCAN+rVV10's value."}, {"quantity": "reaction energy", "definition": "The energy of the products apart less that of the reactants apart. It's negative where the step releases energy. The surface after was relaxed from this path's end, and may not be in its lowest form.", "eV": {"r²SCAN+rVV10": -0.49, "HSE06-D3(BJ)": -0.68, "rev-vdW-DF2": -0.55, "RPBE": 0.48, "ωB97M-V on a cluster": -0.58}, "agreement": "The slab's 3 methods with dispersion agree on the sign, and span 0.19 eV, or 39% of r²SCAN+rVV10's value. RPBE, without dispersion, has the opposite sign to r²SCAN+rVV10."}, {"quantity": "reaction energy to the lowest product found", "definition": "The same equation's energy, to the lowest product of a separate search over sites and conformers, which a learned potential proposed and DFT relaxed. No path to that product was calculated. This case's series take this value. Its route or site, before it relaxed: at an OH bonded to one Si, with that group's own hydrogen, from a start that also touches an OH bonded to one Si. In it O98 is bonded to H102, Si74 and In113; O105 is bonded to Si81 and In113; In113 is bonded to O105, O116, O148, O120, O144 and O98.", "eV": {"r²SCAN+rVV10": -0.86, "HSE06-D3(BJ)": -0.94, "rev-vdW-DF2": -0.81, "RPBE": 0.36}, "agreement": "The slab's 3 methods with dispersion agree on the sign, and span 0.13 eV, or 15% of r²SCAN+rVV10's value. RPBE, without dispersion, has the opposite sign to r²SCAN+rVV10."}, {"quantity": "reaction energy before anything leaves", "definition": "The energy of the path's end less that of the reactants apart.", "eV": {"r²SCAN+rVV10": -1.51, "HSE06-D3(BJ)": -1.5, "rev-vdW-DF2": -1.31, "RPBE": 0.9, "ωB97M-V on a cluster": -1.52}, "agreement": "The slab's 3 methods with dispersion agree on the sign, and span 0.20 eV, or 13% of r²SCAN+rVV10's value. RPBE, without dispersion, has the opposite sign to r²SCAN+rVV10."}, {"quantity": "desorption energy of what leaves", "definition": "The energy of the products apart less that of the path's end. It includes the surface's relaxation afterwards, and no barrier to it was searched for.", "eV": {"r²SCAN+rVV10": 1.02, "HSE06-D3(BJ)": 0.82, "rev-vdW-DF2": 0.75, "RPBE": -0.42, "ωB97M-V on a cluster": 0.94}, "agreement": "The slab's 3 methods with dispersion agree on the sign, and span 0.27 eV, or 26% of r²SCAN+rVV10's value. RPBE, without dispersion, has the opposite sign to r²SCAN+rVV10."}], "rate_constants": {"about": "log₁₀ of rates in s⁻¹ over one saddle at one site, by harmonic transition-state theory. Each takes its method's energies, and r²SCAN+rVV10's quantum vibrations of the atoms that the zero-point terms cover, with those under 50 cm⁻¹ raised to that. The spread is that of the methods with dispersion. It isn't the whole error, since tunnelling, other paths, anharmonic motion and the other atoms' entropy are left out. None is given where a barrier is too low for the theory, or from a molecule that the method binds by under 3kT. They haven't been checked against measurements, and aren't rates of growth or etching.", "tables": [{"of": "From the adsorbed complex over the saddle. The molecule can desorb instead, so this doesn't rank gases by how readily they react. The products lie above this saddle, so the whole step can be far slower.", "rates": [{"celsius": 100, "log10_per_second": {"r²SCAN+rVV10": 9.7, "HSE06-D3(BJ)": 9.0, "rev-vdW-DF2": 9.0, "RPBE": null, "ωB97M-V on a cluster": 8.9}, "spread_in_decades": 0.8}, {"celsius": 200, "log10_per_second": {"r²SCAN+rVV10": 10.3, "HSE06-D3(BJ)": 9.8, "rev-vdW-DF2": 9.8, "RPBE": null, "ωB97M-V on a cluster": 9.7}, "spread_in_decades": 0.6}, {"celsius": 300, "log10_per_second": {"r²SCAN+rVV10": 10.7, "HSE06-D3(BJ)": 10.3, "rev-vdW-DF2": 10.3, "RPBE": null, "ωB97M-V on a cluster": 10.2}, "spread_in_decades": 0.5}, {"celsius": 400, "log10_per_second": {"r²SCAN+rVV10": 11.0, "HSE06-D3(BJ)": 10.7, "rev-vdW-DF2": 10.7, "RPBE": null, "ωB97M-V on a cluster": 10.6}, "spread_in_decades": 0.4}]}, {"of": "Backwards from the path's end over the saddle. The molecule can desorb instead, so this doesn't rank gases by how readily they react.", "rates": [{"celsius": 100, "log10_per_second": {"r²SCAN+rVV10": 10.5, "HSE06-D3(BJ)": 10.4, "rev-vdW-DF2": 10.7, "RPBE": null, "ωB97M-V on a cluster": 9.8}, "spread_in_decades": 0.9}, {"celsius": 200, "log10_per_second": {"r²SCAN+rVV10": 11.0, "HSE06-D3(BJ)": 10.9, "rev-vdW-DF2": 11.1, "RPBE": null, "ωB97M-V on a cluster": 10.5}, "spread_in_decades": 0.6}, {"celsius": 300, "log10_per_second": {"r²SCAN+rVV10": 11.3, "HSE06-D3(BJ)": 11.3, "rev-vdW-DF2": 11.4, "RPBE": null, "ωB97M-V on a cluster": 10.9}, "spread_in_decades": 0.5}, {"celsius": 400, "log10_per_second": {"r²SCAN+rVV10": 11.6, "HSE06-D3(BJ)": 11.5, "rev-vdW-DF2": 11.6, "RPBE": null, "ωB97M-V on a cluster": 11.2}, "spread_in_decades": 0.4}]}]}, "notes": ["HSE06-D3(BJ)'s exact exchange is on VASP's coarser grid (PRECFOCK = Fast). "], "states": {"about": "All of these are r²SCAN+rVV10's, unless a key names another method. An atom's number is its place in the cell, and a bonded neighbour is any atom within about 1.3 times the sum of the covalent radii, which at a saddle can be a mere contact. Energies count from the surface before the step, with any arriving gas far away. An imaginary wavenumber is from DFT's curvature along a direction that the optimiser's model gave, so its size is roughly a lower limit. Stiff vibrations are the harmonic ones above 1300 cm⁻¹, of the atoms around the reacting bonds alone. A slab's gap and edges are those of the whole thin slab at its k-points, surface states and underside included, so they aren't the material's own. Where a molecule has no bound empty level, its LUMO is a state of its box. The dipole is the whole cell's, and is positive where its positive end is on top. Bader's charges are from VASP's smooth valence density, in basins that critic2 found, and in tests lay up to 0.23 e from those of our DFT code (about 6% of Si's, and 10% of H's). Bader's charges are left out where their basins were doubtful, and on a slab with covalent bonds between like atoms, where their signs can mislead. Hirshfeld's are on another scale, and are usually several times smaller. ", "in_order": [{"state": "the surface before the step", "is": "a minimum", "lengths_Å": {"O98–H102": 0.97}, "stiff_vibrations_per_cm": [3706], "bonded_neighbours_Å": {"O98": "H102 0.97, Si74 1.63", "H102": "O98 0.97"}, "bader_charges_e": {"O98": -1.5, "H102": 0.7}, "hirshfeld_charges_e": {"O98": -0.29, "H102": 0.15}, "gap_eV": {"r²SCAN+rVV10": 6.71, "HSE06-D3(BJ)": 7.75}, "band_edges_from_the_vacuum_eV": {"r²SCAN+rVV10": {"highest_filled": -8.31, "lowest_empty": -1.6}, "HSE06-D3(BJ)": {"highest_filled": -9.2, "lowest_empty": -1.44}}, "dipole_e_Å": -0.1}, {"state": "the arriving gas", "is": "a molecule of InC₁₅H₂₁O₆", "lengths_Å": {"In113–O116": 2.15, "In113–O120": 2.15}, "stiff_vibrations_per_cm": [1427, 1570], "bonded_neighbours_Å": {"In113": "O148 2.14, O144 2.14, O134 2.14, O130 2.15, O120 2.15, O116 2.15", "O116": "C115 1.27, In113 2.15", "O120": "C118 1.27, In113 2.15"}, "hirshfeld_charges_e": {"In113": 0.65, "O116": -0.23, "O120": -0.23}, "homo_lumo_gap_eV": {"r²SCAN+rVV10": 3.77, "HSE06-D3(BJ)": 4.59}}, {"state": "the adsorbed complex", "is": "a minimum off the path, the lowest that was found with the gas whole, which may lie at another site", "energy_eV": -1.55, "lengths_Å": {"In113–O116": 2.13, "In113–O120": 2.14, "O144–H102": 1.69, "O130–H109": 1.71}, "stiff_vibrations_per_cm": [1408, 1551, 3252], "bonded_neighbours_Å": {"H102": "O98 0.99", "H109": "O105 0.99", "In113": "O148 2.13, O116 2.13, O120 2.14, O134 2.14, O144 2.17, O130 2.18", "O116": "C115 1.28, In113 2.13", "O120": "C118 1.28, In113 2.14", "O130": "C129 1.29, In113 2.18", "O144": "C143 1.29, In113 2.17"}, "hirshfeld_charges_e": {"H102": 0.11, "H109": 0.11, "In113": 0.65, "O116": -0.23, "O120": -0.23, "O130": -0.2, "O144": -0.19}, "gap_eV": {"r²SCAN+rVV10": 3.52, "HSE06-D3(BJ)": 4.35}, "dipole_e_Å": 0.64}, {"state": "the path's start", "is": "a minimum", "energy_eV": -1.24, "lengths_Å": {"H102–O116": 1.42, "In113–O98": 2.25, "O98–H102": 1.06, "In113–O116": 3.49, "In113–O120": 2.15}}, {"state": "the saddle", "is": "a saddle", "energy_eV": -1.23, "lengths_Å": {"H102–O116": 1.24, "In113–O98": 2.18, "O98–H102": 1.18, "In113–O116": 3.48, "In113–O120": 2.18}, "angles_deg": {"O98–H102–O116": 166, "In113–O116–H102": 34, "H102–O98–In113": 94, "O116–In113–O98": 43, "O120–In113–O98": 79}, "imaginary_wavenumber_per_cm": 358, "stiff_vibrations_per_cm": [1430, 1575, 1580], "bonded_neighbours_Å": {"O98": "H102 1.18, Si74 1.63, In113 2.18", "H102": "O98 1.18, O116 1.24", "In113": "O148 2.11, O144 2.13, O130 2.15, O134 2.15, O120 2.18, O98 2.18", "O116": "H102 1.24, C115 1.27", "O120": "C118 1.29, In113 2.18"}, "hirshfeld_charges_e": {"O98": -0.3, "H102": 0.09, "In113": 0.67, "O116": -0.15, "O120": -0.22}, "gap_eV": {"r²SCAN+rVV10": 3.23, "HSE06-D3(BJ)": 4.07}, "dipole_e_Å": 0.85}, {"state": "the path's end", "is": "a minimum", "energy_eV": -1.51, "lengths_Å": {"H102–O116": 1.0, "In113–O98": 2.05, "O98–H102": 2.56, "In113–O116": 3.76, "In113–O120": 2.3}, "stiff_vibrations_per_cm": [1357, 1497, 1519, 3089], "bonded_neighbours_Å": {"O98": "Si74 1.58, In113 2.05", "H102": "O116 1.00", "In113": "O98 2.05, O148 2.12, O144 2.14, O134 2.16, O130 2.17, O120 2.30", "O116": "H102 1.00, C115 1.30", "O120": "C118 1.28, In113 2.30"}, "hirshfeld_charges_e": {"O98": -0.4, "H102": 0.12, "In113": 0.66, "O116": -0.1, "O120": -0.19}, "gap_eV": {"r²SCAN+rVV10": 2.96, "HSE06-D3(BJ)": 3.79}, "dipole_e_Å": 1.1}, {"state": "the surface after the step", "is": "a minimum", "lengths_Å": {"In113–O98": 2.03}, "bonded_neighbours_Å": {"O98": "Si74 1.60, In113 2.03", "In113": "O98 2.03, O144 2.09, O148 2.10, O134 2.11, O130 2.16"}, "hirshfeld_charges_e": {"O98": -0.37, "In113": 0.7}, "gap_eV": {"r²SCAN+rVV10": 3.43, "HSE06-D3(BJ)": 4.26}, "band_edges_from_the_vacuum_eV": {"r²SCAN+rVV10": {"highest_filled": -5.97, "lowest_empty": -2.54}, "HSE06-D3(BJ)": {"highest_filled": -6.44, "lowest_empty": -2.19}}, "dipole_e_Å": 0.66}, {"state": "the leaving gas", "is": "a molecule of C₅H₈O₂", "lengths_Å": {"H102–O116": 1.03}, "stiff_vibrations_per_cm": [1334, 1552, 1631, 2613], "bonded_neighbours_Å": {"H102": "O116 1.03", "O116": "H102 1.03, C115 1.32", "O120": "C118 1.25"}, "hirshfeld_charges_e": {"H102": 0.11, "O116": -0.17, "O120": -0.23}, "homo_lumo_gap_eV": {"r²SCAN+rVV10": 4.06, "HSE06-D3(BJ)": 4.94}}]}, "structures": {"about": "Positions in Å of the reacting groups and the atoms that hold them, with the vacuum along +z. The slab is periodic in its plane, so two bonded atoms may be printed a cell apart. The minima and saddles are r²SCAN+rVV10's.", "the path's start": "Si74 1.19 10.61 12.44; O98 1.56 10.82 14.03; H102 2.04 9.93 14.37; In113 1.31 11.57 16.14; C114 2.88 6.49 15.59; C115 2.99 7.99 15.62; O116 2.43 8.60 14.68; C117 3.74 8.59 16.67; C118 3.94 9.94 16.86; C119 4.94 10.42 17.87; O120 3.35 10.88 16.18; H121 1.87 6.22 15.92; H122 3.61 6.01 16.25; H123 2.99 6.13 14.57; H124 4.26 7.92 17.33; H125 4.45 11.08 18.59; H126 5.44 9.61 18.39; H127 5.69 11.03 17.35; C128 3.91 15.11 15.74; C129 3.08 14.07 16.43; O130 2.26 13.44 15.66; C131 3.20 13.88 17.80; C132 2.42 13.02 18.60; C133 2.59 13.06 20.09; O134 1.54 12.20 18.18; H135 3.26 15.87 15.30; H136 4.62 15.59 16.41; H137 4.45 14.65 14.90; H138 3.93 14.49 18.31; H139 3.44 13.68 20.40; H140 1.68 13.47 20.53; H141 2.71 12.05 20.47; C142 -3.02 12.31 15.69; C143 -1.71 11.60 15.85; O144 -0.66 12.34 15.89; C145 -1.74 10.20 15.93; C146 -0.69 9.34 16.24; C147 -0.90 7.86 16.18; O148 0.49 9.70 16.60; H149 -3.43 12.11 14.69; H150 -3.74 11.92 16.41; H151 -2.90 13.38 15.81; H152 -2.70 9.74 15.73; H153 -1.93 7.60 15.91; H154 -0.63 7.40 17.13; H155 -0.22 7.46 15.42", "the saddle": "Si74 1.20 10.60 12.46; O98 1.58 10.78 14.04; H102 2.07 9.78 14.43; In113 1.26 11.59 16.04; C114 2.81 6.50 15.57; C115 2.92 7.99 15.63; O116 2.37 8.60 14.66; C117 3.63 8.57 16.69; C118 3.86 9.93 16.89; C119 4.85 10.38 17.93; O120 3.31 10.87 16.21; H121 1.75 6.22 15.62; H122 3.35 6.00 16.37; H123 3.16 6.15 14.60; H124 4.12 7.89 17.37; H125 4.36 11.07 18.62; H126 5.29 9.55 18.48; H127 5.64 10.94 17.43; C128 4.10 14.95 15.68; C129 3.14 14.03 16.36; O130 2.32 13.40 15.57; C131 3.15 13.89 17.74; C132 2.29 13.10 18.52; C133 2.37 13.19 20.02; O134 1.42 12.29 18.08; H135 3.57 15.58 14.96; H136 4.65 15.57 16.39; H137 4.81 14.35 15.10; H138 3.87 14.50 18.28; H139 3.10 13.92 20.36; H140 1.38 13.44 20.41; H141 2.62 12.20 20.42; C142 -3.08 12.28 15.65; C143 -1.76 11.58 15.83; O144 -0.72 12.33 15.78; C145 -1.79 10.20 16.00; C146 -0.72 9.35 16.32; C147 -0.95 7.87 16.37; O148 0.47 9.72 16.61; H149 -3.43 12.15 14.62; H150 -3.84 11.83 16.30; H151 -2.99 13.35 15.85; H152 -2.75 9.72 15.86; H153 -2.00 7.61 16.22; H154 -0.58 7.46 17.31; H155 -0.36 7.42 15.57", "the path's end": "Si74 1.22 10.62 12.48; O98 1.50 11.15 13.95; H102 2.49 9.08 15.09; In113 1.15 11.48 15.94; C114 3.01 5.96 15.53; C115 3.01 7.42 15.77; O116 2.42 8.12 14.83; C117 3.58 8.04 16.88; C118 3.55 9.43 17.05; C119 4.11 10.05 18.28; O120 3.05 10.20 16.16; H121 1.98 5.62 15.37; H122 3.46 5.41 16.36; H123 3.56 5.75 14.61; H124 4.05 7.42 17.63; H125 3.28 10.30 18.94; H126 4.78 9.37 18.81; H127 4.63 10.98 18.03; C128 4.12 14.82 15.86; C129 3.15 13.85 16.47; O130 2.42 13.22 15.63; C131 3.09 13.69 17.85; C132 2.19 12.85 18.54; C133 2.15 12.93 20.04; O134 1.39 12.02 18.02; H135 3.59 15.48 15.16; H136 4.65 15.41 16.60; H137 4.84 14.26 15.26; H138 3.74 14.31 18.45; H139 2.95 13.53 20.46; H140 1.18 13.36 20.33; H141 2.18 11.92 20.46; C142 -3.19 12.26 15.72; C143 -1.88 11.54 15.87; O144 -0.83 12.28 15.88; C145 -1.93 10.15 15.97; C146 -0.87 9.26 16.20; C147 -1.13 7.79 16.19; O148 0.35 9.59 16.44; H149 -3.55 12.14 14.69; H150 -3.95 11.82 16.37; H151 -3.08 13.32 15.92; H152 -2.90 9.70 15.82; H153 -2.15 7.55 15.87; H154 -0.96 7.38 17.19; H155 -0.41 7.31 15.53"}, "notes_on_the_results": {"doubts": ["The path starts where In113–O116 parted already. No path up to there was converged, so a higher saddle may come first."]}, "run_times": ["search for the step's paths with the learned potential PET-MAD and D3(BJ) (155 atoms): 10,612 s on 16 vCPUs (AMD EPYC).", "first guesses at the step's saddles with the learned potential PET-MAD and D3(BJ) (155 atoms): 891 s on 16 vCPUs (AMD EPYC).", "searches for saddles and their ends with a learned potential, and not DFT, 3 runs (155 atoms): 44 to 447 s each on one shared H100.", "relaxations with a learned potential, and not DFT, 2 runs (140 to 155 atoms): 56 to 63 s each on one shared H100.", "checks of the proposed structures with the learned potential PET-MAD and D3(BJ), 2 runs (155 atoms): 97 to 651 s each on 8 vCPUs (AMD EPYC, Intel Xeon).", "search for the lowest product with the learned potential PET-MAD and D3(BJ) (155 atoms): 1,643 s on 16 vCPUs (AMD EPYC).", "single points of a molecule or a capped cluster in HSE06-D3(BJ), ωB97M-V, r²SCAN+rVV10, in a triple-zeta basis, in PySCF, 2 runs (6 to 15 atoms): 32 to 72 s each on 8 vCPUs (AMD EPYC, Intel Xeon).", "single points of a molecule or a capped cluster in HSE06-D3(BJ), ωB97M-V, r²SCAN+rVV10, in a triple-zeta basis, in PySCF, 4 runs (43 to 49 atoms): 491 to 1,172 s each on 32 vCPUs (AMD EPYC).", "single points of a molecule or a capped cluster in HSE06-D3(BJ), ωB97M-V, r²SCAN+rVV10, in a triple-zeta basis, in PySCF (34 atoms): 351 s on 16 vCPUs (AMD EPYC)."]}